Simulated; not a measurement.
{"formula": "Rb2KCdH5", "space_group": "I4/mcm", "property": "spin–orbit splittings at the band edges", "method": {"name": "r²SCAN with spin–orbit coupling", "program": "dft", "known_error": "In our tests on 11 semiconductors with no atom heavier than tellurium, r²SCAN's split-off energies were typically 5% under the measured ones (in Carrier and Wei, arXiv:cond-mat/0403409), while its gaps are usually too narrow, and its spin splittings have had only one test against measurement (Sakano et al., arXiv:1205.3005)."}, "notes": ["The bands, and so the gap, were made self-consistent with spin–orbit coupling, with no atom moved.", "The crystal has an inversion, which with time reversal keeps every level twofold, so no band's spins are split.", "The remaining notes are on the crystal's structure and ground state.", "The gap in r²SCAN is typically 20 to 30% too narrow, by our tests."], "values": {"r²SCAN_gap_without_the_coupling_eV": 3.64, "r²SCAN_gap_with_the_coupling_eV": 3.64, "valence_top_at": "Γ", "conduction_bottom_at": "Γ", "valence_spin_splitting_meV": 0, "valence_spin_splitting_coefficient_α_eV_Å": 0, "conduction_spin_splitting_meV": 0, "conduction_spin_splitting_coefficient_α_eV_Å": 0}, "structure": {"cell": {"a": 7.887, "c": 12.005}, "sites": [["Rb", "8h", 0.1796, 0.6796, 0], ["K", "4a", 0, 0, 0.25], ["Cd", "4b", 0, 0.5, 0.25], ["H", "4c", 0, 0, 0], ["H", "16l", 0.1312, 0.6312, 0.3407]], "relaxed_in": "r²SCAN", "starting_structure": "a calculated one from the Alexandria database"}, "ground_state": {"method": "r²SCAN", "program": "dft", "energy_above_hull_meV_per_atom": 14, "magnetic_order": "none"}, "notes_on_the_results": {"notes": ["Without the coupling, neither edge is a threefold level that lies clear of the other bands, so no split-off energy is given."]}, "run_times": {"this_property": ["r²SCAN+SOC single point with band energies (18 atoms, 3×3×3 k-mesh, with a search for the band edges over many further k-points): 11 s on 16 vCPUs (Intel Xeon)."]}}